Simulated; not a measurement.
{"formula": "CaY2Te4", "space_group": "P2/m", "property": "electric field gradients and quadrupole couplings", "method": {"name": "r²SCAN+rVV10", "program": "dft", "known_error": "In our tests on 74 crystals, 83 quadrupole couplings of various elements lay typically 10% from the measured ones, and within 25% four times in five, though small ones can be far off."}, "notes": ["The gradients are for atoms at rest. Vzz is the tensor's principal value of largest size. A coupling is the size of eQVzz/h, for the isotope's tabulated quadrupole moment Q (Stone, IAEA, INDC(NDS)-0833, 2021). A site's number counts its element's sites in the structure's order.", "Spin–orbit coupling is left out, which can move the gradients at and beside Te. In our tests it moved some heavy elements' by next to nothing, and Bi's in Bi₂Se₃ by over half.", "The remaining notes are on the crystal's structure and ground state.", "Without spin–orbit coupling, a narrow gap in r²SCAN+rVV10 of a compound of Sb, Te, Hg or Tl can be too wide as well as too narrow.", "With spin–orbit coupling a gap in r²SCAN+rVV10 is usually too narrow, so it needn't be nearer the real one than the gap without."], "values": {"sites": {"Ca": {"Vzz_1e21_V_per_m2": -1.03, "asymmetry": 0.13, "Vzz_axis": "towards a neighbouring Te", "isotope": "43Ca", "quadrupole_coupling_size_MHz": 1.02, "highest_NQR_line_MHz": 0.217}, "Y1": {"Vzz_1e21_V_per_m2": 1.94, "asymmetry": 0.16}, "Y2": {"Vzz_1e21_V_per_m2": -3.44, "asymmetry": 0.05}, "Te1": {"Vzz_1e21_V_per_m2": 3.66, "asymmetry": 0.5}, "Te2": {"Vzz_1e21_V_per_m2": -6.05, "asymmetry": 0.15}}}, "structure": {"cell": {"a": 7.498, "b": 4.386, "c": 7.654, "beta": 108.14}, "sites": [["Ca", "1a", 0, 0, 0], ["Y", "1f", 0, 0.5, 0.5], ["Y", "1g", 0.5, 0, 0.5], ["Te", "2m", 0.2474, 0, 0.7409], ["Te", "2n", 0.2597, 0.5, 0.2526]], "relaxed_in": "r²SCAN+rVV10", "starting_structure": "a calculated one from the Materials Project"}, "ground_state": {"method": "r²SCAN+rVV10", "program": "dft", "energy_above_hull_meV_per_atom": 13, "magnetic_order": "none"}, "run_times": {"this_property": ["r²SCAN+rVV10 single point with electric field gradients (7 atoms, 150 k-points): 18 s on 4 vCPUs (AMD EPYC)."]}}